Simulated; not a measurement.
{"formula": "BaMgBiF", "space_group": "P4/nmm", "property": "phonon spectrum", "method": {"name": "harmonic phonons by finite displacements in r²SCAN+rVV10", "program": "The DFT code for the forces and phonopy 4.13 for the interpolation, with our own scripts for the force constants and sums", "known_error": "In our tests of r²SCAN on insulators without moments, the highest optical frequency at Γ, without any longitudinal shift, was typically 1.3% from the measured one (91 crystals) and the entropy at 298 K 1.2% (62), with nine in ten within about 6 and 4%, but one soft polar mode was 30% too low."}, "notes": ["The force constants are from frozen waves at 8 distinct wavevectors, on a superlattice that is at least 13 Å across.", "The LO–TO splitting is from Born charges and ε∞ found by perturbation theory with r²SCAN.", "The optical frequencies at Γ are without the shift of the longitudinal modes.", "The sums over the modes are given whether or not the crystal survives to each temperature, and leave out anharmonicity and thermal expansion.", "An instability between the calculated wavevectors could be missed, as could a weak one to a uniform strain.", "The Debye temperature is that of a Debye spectrum with the same mean frequency, and can lie far from the usual one, which rests on the sound waves.", "The dispersion's lines are in the reciprocal axes of the conventional cell, and run from Γ up to the wave that doubles the primitive cell. A point with * is interpolated, which is least sure for the lowest branches, and can make a real mode imaginary. At ζ = 0 the longitudinal modes have their shift for that direction.", "The vibrations are calculated without spin–orbit coupling, which can shift them with such heavy atoms.", "The remaining notes are on the crystal's structure and ground state.", "Without spin–orbit coupling, the gap in r²SCAN+rVV10 of a compound of Pb, Bi or Po can be far wider than the real one, as it is in PbTe and Bi₂Te₃.", "With spin–orbit coupling a gap in r²SCAN+rVV10 is usually too narrow, so it needn't be nearer the real one than the gap without."], "values": {"has_imaginary_modes": false, "highest_frequency_cm-1": 300, "optical_frequencies_at_gamma_cm-1": [62, 62, 63, 65, 65, 88, 93, 93, 112, 184, 184, 194, 197, 197, 201, 218, 218, 218, 245, 245, 274], "highest_longitudinal_frequency_at_gamma_cm-1": 300, "frequencies_at_zone_boundary_cm-1": {"Z": [35, 35, 38, 38, 41, 53, 76, 76, 91, 91, 95, 112, 184, 184, 195, 197, 197, 200, 218, 218, 245, 245, 270, 300], "X": [45, 45, 59, 59, 70, 70, 73, 73, 88, 88, 121, 121, 196, 196, 207, 207, 207, 207, 219, 219, 231, 231, 251, 251], "R": [54, 54, 58, 58, 59, 59, 73, 73, 90, 90, 122, 122, 196, 196, 206, 206, 207, 207, 219, 219, 230, 230, 255, 255], "M": [59, 59, 70, 70, 79, 79, 82, 82, 87, 87, 130, 130, 169, 169, 188, 188, 192, 192, 202, 202, 247, 247, 290, 290], "A": [61, 61, 72, 72, 75, 75, 75, 75, 95, 95, 128, 128, 169, 169, 188, 188, 194, 194, 201, 201, 251, 251, 284, 284]}, "dispersion_cm-1": {"(ζ, 0, 0)": {"ζ = 0": [0, 0, 0, 62, 63, 65, 65, 66, 88, 93, 93, 112, 185, 190, 194, 197, 201, 218, 218, 218, 240, 245, 245, 274], "ζ = 1/8*": [18, 20, 31, 58, 63, 63, 66, 73, 91, 92, 98, 110, 187, 193, 195, 197, 201, 210, 217, 224, 240, 241, 243, 270], "ζ = 1/4*": [35, 39, 53, 55, 58, 65, 66, 82, 87, 94, 108, 112, 194, 195, 197, 200, 202, 210, 215, 227, 230, 239, 242, 264], "ζ = 3/8*": [46, 49, 49, 58, 65, 68, 71, 80, 87, 90, 117, 118, 194, 198, 201, 203, 206, 211, 216, 224, 230, 231, 244, 260], "ζ = 1/2": [45, 45, 59, 59, 70, 70, 73, 73, 88, 88, 121, 121, 196, 196, 207, 207, 207, 207, 219, 219, 231, 231, 251, 251]}, "(ζ, ζ, 0)": {"ζ = 0": [0, 0, 0, 62, 63, 65, 65, 66, 88, 93, 93, 112, 185, 190, 194, 197, 201, 218, 218, 218, 240, 245, 245, 274], "ζ = 1/8*": [27, 28, 42, 56, 60, 65, 70, 74, 93, 93, 99, 110, 182, 194, 196, 199, 202, 207, 214, 227, 235, 241, 245, 268], "ζ = 1/4": [48, 48, 54, 57, 71, 73, 78, 78, 91, 92, 112, 116, 176, 192, 195, 199, 202, 204, 211, 219, 224, 240, 261, 273], "ζ = 3/8*": [53, 57, 63, 66, 75, 79, 81, 84, 89, 89, 125, 125, 171, 183, 189, 193, 193, 196, 201, 204, 240, 249, 281, 282], "ζ = 1/2": [59, 59, 70, 70, 79, 79, 82, 82, 87, 87, 130, 130, 169, 169, 188, 188, 192, 192, 202, 202, 247, 247, 290, 290]}, "(0, 0, ζ)": {"ζ = 0": [0, 0, 0, 62, 62, 65, 65, 78, 88, 93, 93, 112, 185, 185, 194, 197, 197, 201, 218, 218, 245, 245, 270, 300], "ζ = 1/8*": [10, 10, 12, 58, 58, 69, 69, 74, 90, 93, 93, 112, 185, 185, 194, 197, 197, 201, 218, 218, 245, 245, 270, 300], "ζ = 1/4*": [19, 19, 24, 52, 52, 67, 72, 72, 92, 92, 93, 112, 185, 185, 195, 197, 197, 200, 218, 218, 245, 245, 270, 300], "ζ = 3/8*": [28, 28, 34, 45, 45, 59, 75, 75, 91, 91, 95, 112, 185, 185, 195, 197, 197, 200, 218, 218, 245, 245, 270, 300], "ζ = 1/2": [35, 35, 38, 38, 41, 53, 76, 76, 91, 91, 95, 112, 184, 184, 195, 197, 197, 200, 218, 218, 245, 245, 270, 300]}}, "density_of_states": {"bin_width_cm-1": 20, "percent_of_modes": [0, 2, 11, 16, 12, 5, 3, 0, 2, 16, 13, 8, 6, 4, 1]}, "mean_frequency_cm-1": 146, "mean_frequency_by_element_cm-1": {"Ba": 90, "Mg": 214, "Bi": 75, "F": 207}, "debye_temperature_of_the_mean_frequency_K": 281, "widest_gap_cm-1": 39, "branch_groups": [{"branches": 12, "range_cm-1": [0, 130], "kinetic_energy_percent": {"Ba": 48, "Bi": 48}}, {"branches": 12, "range_cm-1": [169, 300], "kinetic_energy_percent": {"F": 48, "Mg": 48}}], "zero_point_energy_meV_per_atom": 27.2, "vibrational_free_energy_meV_per_atom": {"50 K": 26, "100 K": 21, "200 K": -3, "298 K": -37, "600 K": -187, "1000 K": -445}, "vibrational_entropy_J_per_K_mol_atoms": {"50 K": 6.0, "100 K": 15.2, "200 K": 29.1, "298 K": 38.4, "600 K": 55.3, "1000 K": 68.0}, "isochoric_heat_capacity_J_per_K_mol_atoms": {"50 K": 9.5, "100 K": 17.1, "200 K": 22.3, "298 K": 23.7, "600 K": 24.6, "1000 K": 24.8}, "isochoric_specific_heat_at_298_K_J_per_g_K": 0.243, "mean_on_site_force_constant_N_per_m": {"Ba": 76, "Mg": 69, "Bi": 85, "F": 49}, "rms_displacement_along_one_axis_at_298_K_Å": {"Ba": 0.107, "Mg": 0.113, "Bi": 0.102, "F": 0.12}, "rms_displacement_along_one_axis_at_0_K_Å": {"Ba": 0.04, "Mg": 0.06, "Bi": 0.036, "F": 0.068}, "rms_displacement_by_axis_at_298_K_Å": {"Ba": {"c": 0.119, "perpendicular to c": 0.101}, "Mg": {"c": 0.126, "perpendicular to c": 0.105}, "Bi": {"c": 0.108, "perpendicular to c": 0.099}, "F": {"c": 0.124, "perpendicular to c": 0.118}}}, "structure": {"origin_choice": 2, "cell": {"a": 4.656, "c": 9.748}, "sites": [["Ba", "2c", 0.25, 0.25, 0.3655], ["Mg", "2a", 0.75, 0.25, 0], ["Bi", "2c", 0.25, 0.25, 0.8156], ["F", "2b", 0.75, 0.25, 0.5]], "relaxed_in": "r²SCAN+rVV10", "starting_structure": "a calculated one, made by putting other elements into a structure from the Materials Project or the Crystallography Open Database and relaxing it with the learned potential PET-OMat"}, "ground_state": {"method": "r²SCAN+rVV10", "program": "dft", "energy_above_hull_meV_per_atom": 0, "magnetic_order": "none"}, "notes_on_the_results": {"notes": ["The zone's boundary is listed only where a wave doubles the cell. The softest mode there has 85% of its kinetic energy on Bi and 10% on Mg, and moves the atoms mostly perpendicular to c."]}, "run_times": {"this_property": ["r²SCAN+rVV10 single point (8 atoms, 128 k-points): 12 s on 4 vCPUs (AMD EPYC).", "r²SCAN+rVV10 single point, 32 runs: from 8 s (8 atoms, 128 k-points) to 38 s (32 atoms, 32 k-points) on 16 vCPUs (AMD EPYC), summing to 10 min.", "r²SCAN DFPT permittivity and Born charges with their ground state (8 atoms, 100 k-points, 500-point k-mesh for the density and further k-points of its own for the field's response): 41 s on 16 vCPUs (AMD EPYC).", "phonopy, phonon spectrum and thermal properties from given force constants (8 atoms): 2 s on 4 vCPUs (AMD EPYC).", "phonopy, phonon density of states from given force constants (8 atoms): 2 s on 4 vCPUs (AMD EPYC).", "phonopy, phonon dispersion from given force constants (8 atoms): 2 s on 4 vCPUs (AMD EPYC).", "Together these used 2.9 vCPU-hours."]}}